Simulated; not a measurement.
{"conductor": "Rh (fcc)", "boundary": "Σ9 (114)[1-10] symmetric tilt boundary", "disorientation_deg": 38.9, "guest": "Si", "series": ["The resistance that guests add to the Σ9 (114)[1-10] symmetric tilt boundary of Rh (fcc)", "The resistance that Si adds to conductors' grain boundaries"], "method": "Landauer transmission at zero bias between two semi-infinite perfect crystals, from plane-wave PAW DFT in our DFT code, in r²SCAN, PBEsol and LAK (the meta-GGA of Lebeda, Aschebrock and Kümmel), all on one structure. The junction's potential comes from a slab of 120 atoms, with about 15 Å or more of each crystal, k-points that span 38 Å or more, a Gaussian smearing of 0.1 eV and no search for lower electronic states. Each crystal's potential comes from a bulk run of its own. The plane waves fade out smoothly around 450 eV in r²SCAN, 360 eV in PBEsol and 570 eV in LAK. The conductance per area, G, is averaged over the electrons' energies at 300 K, with the atoms at rest, and is summed over 494 inequivalent k-points in r²SCAN, which the program refined. With G₁ and G₂ the perfect crystals' ballistic conductances, the specific resistance is 1/G − (1/G₁ + 1/G₂)/2, a formula that takes the arriving electrons' directions to be randomised. 1 fΩ m² is 10⁻¹⁵ Ω m². Those sizes and methods are of the cell with 3.26 guests per nm². The clean boundary has the same cutoffs, in its own repeat.", "structure_found_by": "The clean boundary is flat, ordered and at 0 K. 1,774 trials on interatomic potentials, ranked by the learned potential PET-MAD, proposed its forms. r²SCAN relaxed the best in a periodic bicrystal, whose boundaries are about 12 Å apart, and this is the lowest that ended soundly, or the simplest that ties with it. It was then set between two perfect crystals at r²SCAN's lattice, which were held at the offset of that bicrystal's grains, and r²SCAN relaxed the 24 Å between them again, in a slab with about 7 Å or more of each. At 0.82 guests per nm², a learned potential proposed the guest's sites, r²SCAN relaxed 8 of them, and the lowest sound one was taken. Each denser cell starts from that site in a smaller repeat, with no new search, so it needn't be the lowest form at its coverage, and whether it would form wasn't calculated. Every cell was relaxed as a bicrystal with guests at one of its two boundaries, whose grains could part and slide, and then between perfect crystals as the clean one was. The guests are an ordered array, and not a random one. The dilute guest had no moment over 0.1 μB, so no cell has spin.", "tests": "On 15 ordered grain boundaries in 11 conductors, 25 Å of each crystal in the slab changed the resistance by at most 0.5%. Relaxing a region about 10 Å thicker around each of those boundaries changed its resistance by at most 2%. As a second code, SIESTA with TBtrans repeated 200 of our smaller ordered boundaries in PBEsol, on the same structures and by the same formula. Of those, 95 had a guest, and 183 were drawn at random. It gave no result on 2 more. Our DFT code's whole resistance differed from SIESTA's by a median 1.3%, and by at most 20%. In seven null tests, in which the guest was the host's own atom in a shaken supercell, the resistance came within 1.5% of the clean boundary's, and our margin for a real change is twice that. Without the refined run, what the guests add in the main method moved by a median 0.2% of the clean boundary's resistance, and by at most 3%, in 51 cells of 19 cases. A null test at copper's coherent twin was then 3.6% off, so without that run the margin is 7% at a boundary that reflects under a tenth.", "lab_check": "We found no usable measurement of what a known amount of an impurity adds to a boundary's resistance. On elemental metals' clean boundaries this method missed its lab check, as in earlier studies, since real polycrystals resisted up to several times as much.", "the_dilute_site": {"about": "In r²SCAN, PBEsol and RPBE, on r²SCAN's structures, scaled to each method's lattice, at a fixed length and at 0 K. A negative energy favours the boundary over the guest's lowest site in the bulk. In 20 tests, twice the area moved such an energy by about 0.04 eV on average (3 to 6% of the mean size), and by 0.2 eV at most. The lab check above isn't of these energies.", "sort": "in place of Rh", "distance_from_the_boundary's_plane_A": 0.66, "segregation_energy_eV": {"r²SCAN": -0.41, "PBEsol": -0.42, "RPBE": -0.4}}, "by_coverage": [{"guests_per_nm2": 0.82, "guests'_spacing_along_their_rows_and_between_those_A": [10.7, 11.3], "doubts": ["Some of these results are doubtful; see the notes after them."], "results": {"r²SCAN": {"specific_resistance_fOhm_m2": 0.423, "conductance_per_fOhm_m2": 1.185, "perfect_crystal's_ballistic_conductance_per_fOhm_m2": 2.37, "percent_of_channels_reflected": 50.1, "program's_estimate_of_the_k_sum's_error_in_the_conductance_percent": 0.8}, "PBEsol": {"specific_resistance_fOhm_m2": 0.432, "conductance_per_fOhm_m2": 1.167, "perfect_crystal's_ballistic_conductance_per_fOhm_m2": 2.36, "percent_of_channels_reflected": 50.5, "program's_estimate_of_the_k_sum's_error_in_the_conductance_percent": 0.8}, "LAK": {"specific_resistance_fOhm_m2": 0.413, "conductance_per_fOhm_m2": 1.204, "perfect_crystal's_ballistic_conductance_per_fOhm_m2": 2.39, "percent_of_channels_reflected": 49.7, "program's_estimate_of_the_k_sum's_error_in_the_conductance_percent": 0.7}}, "clean_boundary's_specific_resistance_fOhm_m2": {"r²SCAN": 0.41, "PBEsol": 0.419, "LAK": 0.399}, "added_resistance_fOhm_m2": {"r²SCAN": 0.013, "PBEsol": 0.013, "LAK": 0.014}, "added_as_percent_of_the_clean": {"r²SCAN": 3, "PBEsol": 3, "LAK": 3}, "agreement": "All 3 methods with a value have it raise the resistance, by 3%.", "in_r²SCAN": {"guest's_neighbours_within_1.25_times_its_shortest_bonds_A": {"Rh": [2.49, 2.49, 2.5, 2.53, 2.53, 2.6, 2.62, 2.62, 2.76, 2.76, 3.06]}, "widening_over_the_clean_boundary_A": -0.01, "grains'_slide_from_the_start_A": 0.0, "largest_change_in_a_distance_under_3.5_A_from_the_start_A": 0.01, "guest's_Bader_charge_e": 0.81}, "notes_on_the_results": {"doubts": ["In r²SCAN and PBEsol and LAK this cell or the clean one lacks the second, refined self-consistent run, so their difference is less sure."]}}, {"guests_per_nm2": 3.26, "guests'_spacing_along_their_rows_and_between_those_A": [2.7, 11.4], "doubts": ["Some of these results are doubtful; see the notes after them."], "results": {"r²SCAN": {"specific_resistance_fOhm_m2": 0.46, "conductance_per_fOhm_m2": 1.133, "perfect_crystal's_ballistic_conductance_per_fOhm_m2": 2.37, "percent_of_channels_reflected": 52.2, "program's_estimate_of_the_k_sum's_error_in_the_conductance_percent": 0.9}, "PBEsol": {"specific_resistance_fOhm_m2": 0.468, "conductance_per_fOhm_m2": 1.121, "perfect_crystal's_ballistic_conductance_per_fOhm_m2": 2.36, "percent_of_channels_reflected": 52.4, "program's_estimate_of_the_k_sum's_error_in_the_conductance_percent": 0.8}, "LAK": {"specific_resistance_fOhm_m2": 0.451, "conductance_per_fOhm_m2": 1.15, "perfect_crystal's_ballistic_conductance_per_fOhm_m2": 2.39, "percent_of_channels_reflected": 51.9, "program's_estimate_of_the_k_sum's_error_in_the_conductance_percent": 0.8}}, "clean_boundary's_specific_resistance_fOhm_m2": {"r²SCAN": 0.41, "PBEsol": 0.419, "LAK": 0.399}, "added_resistance_fOhm_m2": {"r²SCAN": 0.051, "PBEsol": 0.049, "LAK": 0.052}, "added_as_percent_of_the_clean": {"r²SCAN": 12, "PBEsol": 12, "LAK": 13}, "agreement": "All 3 methods with a value have it raise the resistance, by 12% to 13%.", "in_r²SCAN": {"guest's_neighbours_within_1.25_times_its_shortest_bonds_A": {"Rh": [2.37, 2.4, 2.4, 2.44, 2.44, 2.46, 2.46, 2.64], "Si": [2.69, 2.69]}, "widening_over_the_clean_boundary_A": -0.04, "grains'_slide_from_the_start_A": 0.05, "largest_change_in_a_distance_under_3.5_A_from_the_start_A": 0.42, "guest's_Bader_charge_e": 1.15}, "notes_on_the_results": {"doubts": ["In r²SCAN and PBEsol and LAK this cell or the clean one lacks the second, refined self-consistent run, so their difference is less sure."]}}], "the_boundary": {"about": "In r²SCAN, for the clean boundary in the periodic bicrystal. A bond joins atoms within 3.24 Å. An atom is disturbed if its neighbours lie, as a root mean square, over a tenth of the shortest bond from their places in either grain.", "lattice_constants_A": [3.801, 3.801, 3.801], "energy_J_m2": 1.258, "excess_volume_A3_per_A2": 0.16, "repeat's_area_A2": 30.6, "the_boundary's_plane_is": "a glide plane", "disturbed_atoms_per_nm2": 45.7, "net_bonds_missing_per_nm2": 6.5, "shortest_distances_A": {"bicrystal": {"Rh–Rh": 2.57}, "bulk": {"Rh–Rh": 2.69}}}, "structure_at_3.26_guests_per_nm2": {"guest's_place_among_the_atoms_between_counted_from_0": 25, "repeat_in_the_plane_A": [[2.6874, 0.0, 0.0], [0.0, 11.4019, 0.0]], "lower_crystal": {"fills_the_heights_below_A": 0.086, "vectors_A": [[-2.6874, 0.0, 0.0], [0.0, -11.4019, 0.0], [1.3437, -4.4341, 0.4479]], "atoms_A": [["Rh", 2.015, 2.862, 6.133]]}, "atoms_between_A": [["Rh", 0.672, 3.498, 0.309], ["Rh", 2.015, 10.467, 0.765], ["Rh", 0.672, 6.031, 1.2], ["Rh", 2.015, 1.604, 1.657], ["Rh", 0.672, 8.569, 2.1], ["Rh", 2.015, 4.133, 2.545], ["Rh", 0.672, 11.114, 3.006], ["Rh", 2.015, 6.667, 3.436], ["Rh", 0.672, 2.24, 3.905], ["Rh", 2.015, 9.21, 4.328], ["Rh", 0.672, 4.76, 4.775], ["Rh", 2.015, 0.358, 5.257], ["Rh", 0.672, 7.311, 5.669], ["Rh", 2.015, 2.856, 6.167], ["Rh", 0.672, 9.867, 6.552], ["Rh", 2.015, 5.371, 6.975], ["Rh", 0.671, 0.965, 7.545], ["Rh", 2.015, 7.984, 7.877], ["Rh", 0.671, 3.485, 8.419], ["Rh", 2.015, 10.463, 8.83], ["Rh", 0.671, 6.121, 9.115], ["Rh", 2.015, 1.596, 9.857], ["Rh", 0.671, 8.519, 10.167], ["Rh", 2.015, 4.362, 10.606], ["Rh", 0.671, 10.916, 11.067], ["Si", 0.671, 6.23, 11.487], ["Rh", 0.671, 2.69, 12.067], ["Rh", 2.015, 7.964, 12.456], ["Rh", 2.015, 0.625, 12.914], ["Rh", 2.015, 5.236, 13.261], ["Rh", 0.671, 9.891, 13.817], ["Rh", 2.015, 2.816, 14.356], ["Rh", 0.671, 7.237, 14.696], ["Rh", 2.015, 0.256, 15.36], ["Rh", 0.671, 4.714, 15.629], ["Rh", 2.015, 9.109, 16.063], ["Rh", 0.671, 2.177, 16.577], ["Rh", 2.015, 6.604, 16.961], ["Rh", 0.671, 11.013, 17.495], ["Rh", 2.015, 4.086, 17.888], ["Rh", 0.671, 8.498, 18.326], ["Rh", 2.015, 1.54, 18.812], ["Rh", 0.671, 5.984, 19.226], ["Rh", 2.015, 10.401, 19.712], ["Rh", 0.671, 3.447, 20.128], ["Rh", 2.015, 7.875, 20.576], ["Rh", 0.671, 0.905, 21.041], ["Rh", 2.015, 5.347, 21.471], ["Rh", 0.671, 9.771, 21.939], ["Rh", 2.015, 2.81, 22.372], ["Rh", 0.671, 7.244, 22.823], ["Rh", 2.015, 0.276, 23.278], ["Rh", 0.671, 4.708, 23.712], ["Rh", 2.015, 9.143, 24.17]], "upper_crystal": {"fills_the_heights_above_A": 24.392, "vectors_A": [[2.6874, 0.0, 0.0], [0.0, 11.4019, 0.0], [-1.3437, 4.4341, 0.4479]], "atoms_A": [["Rh", 0.671, 8.51, 18.345]]}}, "run_times": ["r²SCAN relaxation between two leads, in our DFT code (86 atoms): 10 s on one H200.", "r²SCAN relaxation of a bicrystal and its third vector, in our DFT code, 2 runs (216 atoms): 97 to 487 s each on 32 vCPUs (AMD EPYC, AMD EPYC 9755).", "r²SCAN relaxation between two leads, in our DFT code, in which at least one calculation stopped for want of memory: 800 s on 32 vCPUs (AMD EPYC 9755).", "r²SCAN relaxation between two leads, in our DFT code (344 atoms): 62 s on one H100.", "r²SCAN transmission in our DFT code (480 atoms): 835 s on one H100.", "PBEsol transmission in our DFT code (480 atoms): 966 s on one H100.", "LAK transmission in our DFT code (480 atoms): 1,815 s on one H100.", "r²SCAN transmission in our DFT code, 2 runs (120 atoms): 892 to 2,844 s each on 32 vCPUs (AMD EPYC 9755, Intel Xeon).", "PBEsol transmission in our DFT code, 2 runs (120 atoms): 817 to 1,262 s each on 32 vCPUs (AMD EPYC 9755, Intel Xeon).", "LAK transmission in our DFT code, 2 runs (120 atoms): 1,144 to 1,346 s each on 32 vCPUs (AMD EPYC 9755, Intel Xeon).", "r²SCAN relaxation of a bicrystal and its third vector, in our DFT code, 2 runs (54 atoms): 46 to 137 s each on 16 vCPUs (Intel Xeon).", "r²SCAN relaxation between two leads, in our DFT code (86 atoms): 225 s on 32 vCPUs (Intel Xeon)."]}